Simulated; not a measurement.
{"formula": "C5H6N2S", "space_group": "C2/c", "property": "band gap", "method": {"name": "HSE06, without phonons or spin–orbit coupling, but for the values that name the coupling", "program": "dft", "known_error": ""}, "notes": ["Coordinates of k are in the reciprocal axes of the conventional cell."], "structure": {"cell": {"a": 16.227, "b": 7.289, "c": 9.614, "beta": 100.71}, "sites": [["C", "8f", 0.0238, 0.2159, 0.4392], ["C", "8f", 0.0868, 0.1148, 0.3952], ["C", "8f", 0.1342, 0.2202, 0.6162], ["C", "8f", 0.1563, 0.1172, 0.506], ["C", "8f", 0.1799, 0.2624, 0.7549], ["H", "8f", 0.0182, 0.3468, 0.6316], ["H", "8f", 0.0394, 0.2466, 0.1133], ["H", "8f", 0.0824, 0.0452, 0.295], ["H", "8f", 0.2164, 0.0524, 0.5072], ["H", "8f", 0.2103, 0.287, 0.1088], ["H", "8f", 0.2141, 0.3725, 0.279], ["N", "8f", 0.0531, 0.2787, 0.5709], ["N", "8f", 0.2416, 0.2978, 0.2105], ["S", "8f", 0.1359, 0.3884, 0.871]], "relaxed_in": "r²SCAN+rVV10", "starting_structure": "a measured one from the Crystallography Open Database"}, "values": {"band_gap_eV": 3.55, "gap_type": "direct", "valence_top_at": "Γ", "conduction_bottom_at": "Γ", "least_direct_gap_eV": 3.55, "band_gap_with_spin_orbit_eV": 3.54}, "ground_state": {"method": "r²SCAN+rVV10", "program": "dft", "energy_above_hull_meV_per_atom": 157, "band_gap_eV": 2.85, "magnetic_order": "none"}, "notes_on_the_results": {"notes": ["The conduction bands are as low at a point near k = (0.01, 0.16, 0.01), to within 0.01 eV.", "The gap with spin–orbit coupling is HSE06's, less the 0.01 eV that the coupling takes from the gap in r²SCAN on this structure.", "The remaining notes are on the crystal's structure and ground state.", "Its volume ends 6% smaller than in the measured structure from which it began. The calculation leaves out thermal and zero-point expansion."]}, "run_times": {"this_property": ["HSE06 single point with band energies (56 atoms, 30 k-points, bands at 6 k-points): 31 s on 32 vCPUs (Intel Xeon).", "r²SCAN single point, 2 runs (56 atoms): 9 s (24 k-points) and 9 s (72 k-points) on 16 vCPUs.", "r²SCAN single point with band energies, 3 runs (56 atoms, 24 k-points): from 13 s to 26 s (both of those: bands at 30 k-points) on 16 vCPUs, summing to 65 s.", "r²SCAN+SOC single point with band energies (56 atoms, 24 k-points, with a search for the band edges over many further k-points): 39 s on 16 vCPUs (Intel Xeon).", "Together these used 49 vCPU-minutes.", "Of these, the runs added for a study of the band edges with spin–orbit coupling (methods run: r²SCAN, r²SCAN+SOC) used 33 vCPU-minutes.", "A calculation may also rest on runs that weren't added for it."]}}